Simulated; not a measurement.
{"material": "amorphous Ta₉₀Si₁₀ oxide", "nominal_atomic_percent": {"O": 71.01, "Si": 2.9, "Ta": 26.09}, "how_its_cells_were_made": "The learned potential PET-MAD-S 1.6 cooled 6 melts of about 100 atoms (starting temperature 4200 to 4500 K) at 92 to 98 K/ps, with its pressure corrected to DFT's, to 45% of their starting temperature, and then to 300 K in a few ps. VASP, in r²SCAN+rVV10 without spin, then relaxed each glass's atoms and volume at 0 K. Springs kept the hot anions from pairing. So fast a quench leaves more disorder than a real glass has, and the composition may really crystallise or unmix.", "cell": "Number 6 of 6. One cell's values scatter about the glass's.", "atoms_in_the_cell": {"O": 71, "Si": 3, "Ta": 26}, "structure": {"method": "A learned potential's quench, last relaxed in r²SCAN+rVV10 by our DFT code.", "cubic_cell_side_angstrom": 11.385, "positions_angstrom": {"O": [[0.38, 8.07, 2.07], [0.6, 0.72, 4.09], [8.05, 3.88, 1.67], [5.69, 10.45, 5.9], [11.08, 10.33, 6.05], [0.9, 6.16, 4.11], [6.51, 1.09, 4.42], [11.11, 2.72, 5.36], [8.31, 8.88, 7.61], [3.01, 3.53, 8.31], [7.74, 6.31, 3.58], [8.26, 6.3, 11.2], [3.51, 5.37, 10.7], [0.26, 0.63, 0.57], [10.86, 7.39, 7.53], [10.38, 2.87, 11.13], [2.94, 7.05, 2.05], [2.9, 9.95, 6.41], [1.16, 9.78, 10.81], [4.1, 1.36, 9.74], [8.11, 3.57, 5.09], [9.52, 1.75, 2.42], [6.04, 3.87, 3.71], [1.39, 4.06, 10.42], [1.55, 9.35, 4.08], [3.43, 9.76, 9.02], [9.8, 10.27, 11.29], [1.3, 1.24, 9.77], [1.98, 3.78, 4.29], [6.45, 10.93, 11.23], [5.89, 5.89, 6.84], [9.63, 8.24, 5.23], [9.58, 1.02, 6.7], [3.38, 7.93, 4.83], [8.85, 8.26, 2.26], [1.25, 1.21, 7.17], [5.76, 8.99, 2.73], [7.48, 1.89, 9.63], [10.84, 9.92, 8.66], [6.54, 7.18, 9.4], [5.49, 2.02, 0.37], [4.11, 5.52, 4.73], [8.42, 6.18, 7.52], [7.1, 2.09, 7.11], [3.81, 10.82, 0.71], [10.54, 10.46, 2.46], [3.97, 2.0, 3.11], [10.61, 5.25, 5.92], [0.4, 2.85, 1.87], [5.84, 11.04, 8.65], [9.95, 0.95, 9.34], [4.61, 3.01, 5.6], [10.22, 5.63, 9.68], [10.44, 7.75, 11.19], [0.74, 5.07, 8.07], [2.05, 7.18, 9.66], [5.7, 0.02, 2.19], [3.95, 10.46, 4.0], [5.04, 8.29, 7.29], [10.41, 5.33, 0.92], [3.97, 4.53, 2.11], [6.8, 8.53, 0.25], [3.16, 6.07, 7.46], [9.99, 4.36, 3.34], [7.72, 10.02, 4.06], [2.66, 2.08, 0.71], [4.11, 8.31, 0.17], [6.9, 7.86, 5.55], [5.88, 6.15, 0.55], [3.87, 0.76, 7.26], [9.54, 3.63, 8.0]], "Si": [[2.96, 9.55, 4.87], [9.86, 6.26, 11.1], [6.87, 7.06, 10.99]], "Ta": [[2.66, 8.8, 10.34], [4.21, 1.22, 1.41], [0.06, 4.35, 4.56], [11.34, 0.84, 5.93], [3.82, 3.75, 3.97], [1.0, 2.49, 11.3], [5.45, 9.68, 1.0], [2.77, 1.69, 8.43], [9.91, 3.55, 1.4], [1.67, 7.59, 3.31], [8.15, 8.18, 4.19], [11.05, 11.04, 10.17], [10.14, 9.01, 7.1], [10.23, 8.94, 1.31], [5.97, 0.92, 10.11], [7.79, 4.49, 3.46], [10.21, 5.51, 7.8], [6.98, 7.4, 7.53], [6.46, 2.6, 5.43], [8.79, 1.97, 8.16], [4.08, 5.95, 0.93], [11.1, 0.85, 2.43], [4.59, 10.31, 7.4], [2.27, 5.24, 9.04], [4.32, 6.68, 6.19], [5.91, 10.65, 3.98]]}}, "density": {"method": "The volume that VASP's r²SCAN+rVV10 gave after the learned potential's quench.", "known_error": "It was 4% from the measured density (root mean square) in 45 oxide glasses and dense films.", "g_per_cm3": 6.67}, "thermal_conductivity": {"method": "Calculated by the harmonic theory of Allen and Feldman, in r²SCAN+rVV10 without spin, by our plane-wave PAW DFT code. That relaxed the cell's atoms again at its volume, to 0.003 eV/Å, and found its force constants by perturbation theory, at 500 eV and Γ. They were interpolated to 4×4×4 wavevectors, with the long-ranged forces of the Born charges. A mode's diffusivity sums its couplings to the others by the heat flux, and we gave that sum's delta function a Gaussian's standard deviation of 1.1 meV, which is four spacings of the lower half of the modes. The modes have Bose–Einstein statistics, and the structure is frozen at every temperature. Anharmonicity, the long free paths of sound waves, any electrons' heat and a film's interfaces are left out.", "known_error": "It usually reads low, and it failed its check on films. For about 55 bulk oxide glasses at room temperature, it gave a median 0.8 of the measured value, and 0.65 to 1.1 for eight in ten. About a quarter of those were measured as diffusivities, which we multiplied by our own heat capacities. For 19 oxide and nitride films the median was 0.8 too, but that range was 0.5 to 1.6, and it predicted the changes between one laboratory's films no better than assuming none. In–Zn and In–Ga–Zn oxides read 0.45 to 0.75, and no oxide of Hf or Zr could be checked. Other temperatures are nearly unchecked, and the cold values can be much lower still, as Si₃N₄'s was at 100 K.", "cautions": ["Some of these results are doubtful; see the notes after them."], "at_300_k_w_per_m_k": 0.624, "along_x_y_and_z_at_300_k_w_per_m_k": [0.562, 0.639, 0.669], "by_temperature_w_per_m_k": {"100 K": 0.352, "150 K": 0.46, "200 K": 0.532, "250 K": 0.584, "300 K": 0.624, "400 K": 0.676, "500 K": 0.708, "600 K": 0.729}, "notes_on_the_results": {"cautions": ["In this cell, some interpolated modes away from Γ are imaginary, and are left out."]}}, "dielectric_response": {"method": "Perturbation theory in r²SCAN+rVV10 by our DFT code, on a shifted 2×2×2 mesh, with the ions' part from the harmonic modes at Γ. One soft mode can dominate that part in a cell.", "known_error": "These weren't themselves checked against measurements. In 356 oxide cells both constants were a median 2% above those of a method in VASP, whose static constant erred by about 25% against measured oxides. That one was 1.6 to 1.8 times too high for five of nine films with much La or Zr, and only 0.4 to 0.6 of the four highest measured constants, those of Nb₂O₅, SrTa₂O₆, LaLuO₃ and a bismuth borate.", "electronic_dielectric_constant": 3.9, "static_dielectric_constant": 16.6, "mean_born_charges_e": {"O": -2.41, "Si": 3.92, "Ta": 6.13}}, "run_times": ["r²SCAN+rVV10 relaxation, perturbation theory with a field and Allen–Feldman sums in our DFT code (100 atoms): 564 s on 16 vCPUs (AMD EPYC)."]}